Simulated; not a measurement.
{"formula": "K4Y3USe8", "space_group": "R-3m", "property": "orbital make-up of the electronic states", "method": {"name": "r²SCAN+rVV10, with Löwdin's projections of the states", "program": "our DFT code", "known_error": "In our tests on 61 crystals, our DFT code and VASP agreed within 0.05 eV on a centre and 1 point on a share nine times in ten, but another choice of orbitals often changes a share by 10 to 60% of itself, and typically moves a centre by 0.1 eV, or by 0.3 for an early metal's d and 0.7 for a metal's p."}, "notes": ["Our DFT code projects the states on free atoms' orbitals, made orthogonal by Löwdin's method, and our own script averages over energy, so counts and shares are approximate.", "A shell's centre is the mean energy of the middle 80% of its filled states, over all its element's atoms, and its marks are the means around their 10% and 90% points. Its count includes its share of the bonds, so a formally empty shell has one too.", "Energies are from the valence-band top, and states are counted down to −12 eV, or −17 for K 3p, Y 4d, U 6d and Se 4p. A shell may have gaps between its marks, so its centre is a mean and needn't be a level. Weight in a distant band can pull a mark far out, and the centre too.", "In reality the 5f states of U are much changed by spin–orbit coupling and by correlation, which are left out, so their figures are only a rough guide.", "The shares of the highest filled and the lowest empty state are means over any states that are degenerate with them. Those within 0.3 eV can differ, since a flatter band nearby can outweigh that state.", "The rest of the states lies in shells that aren't named, such as most elements' outer s, or in no orbital, as between the atoms. Most metals' empty p shells aren't projected on, so their neighbours' counts and shares take in part of that weight.", "The d shells of Y and U are wide enough to take in part of the neighbours' states, so their weight in the filled states can be too high.", "These states are calculated without spin–orbit coupling, which would split Se 4p, and could mix or swap the make-up of the band edges.", "The remaining notes are on the crystal's structure and ground state.", "A partly filled 5f shell has several states in r²SCAN, and a calculation can end in one that is up to 0.1 eV per atom above the lowest, with another gap and another ranking of the magnetic orders.", "The ground state's moments on uranium are the spins alone, without the orbital moments that spin–orbit coupling brings. The real moments on uranium, and their order, may be quite different, or they may vanish.", "r²SCAN puts the filled 5f levels of uranium too high and the empty ones too low, so the real gap may be much wider than r²SCAN's.", "The ground state's two gaps alone don't show whether spin–orbit coupling has inverted the bands.", "With spin–orbit coupling a gap in r²SCAN+rVV10 is usually too narrow, unless the bands are inverted, so it needn't be nearer the real one than the gap without.", "r²SCAN+rVV10 can choose the wrong magnetic order, or give one to a crystal that really has none."], "caution": "The crystal's structure or ground state is in some doubt; see the notes after the results.", "structure": {"cell": {"a": 8.416, "c": 22.697}, "sites": [["K", "3a", 0, 0, 0], ["K", "9e", 0.5, 0, 0], ["Y", "9d", 0.5, 0, 0.5], ["U", "3b", 0, 0, 0.5], ["Se", "6c", 0, 0, 0.2358], ["Se", "18h", 0.1637, 0.8363, 0.0966]], "relaxed_in": "r²SCAN+rVV10", "starting_structure": "a calculated one from the Alexandria database"}, "values": {"filled_shells": {"K 3p": {"electrons_per_atom": 6.0, "centre_eV": -15.09, "lower_mark_eV": -15.2, "upper_mark_eV": -14.8}, "Y 4d": {"electrons_per_atom": 1.7, "centre_eV": null, "lower_mark_eV": null, "upper_mark_eV": -2.9}, "U 6d": {"electrons_per_atom": 2.0, "centre_eV": null, "lower_mark_eV": null, "upper_mark_eV": -3.2}, "U 5f": {"electrons_per_atom": 3.1, "centre_eV": -0.49, "lower_mark_eV": -2.6, "upper_mark_eV": -0.1}, "Se 4p": {"electrons_per_atom": 4.9, "centre_eV": -3.51, "lower_mark_eV": -4.6, "upper_mark_eV": -2.6}}, "shares_within_0.3_eV_of_the_valence_band_top_percent": {"U 5f": 83, "Se 4p": 8, "Y 4d": 6, "U 6d": 1, "the rest": 2}, "shares_within_0.3_eV_of_the_conduction_band_bottom_percent": {"Y 4d": 55, "U 6d": 19, "Se 4p": 8, "U 5f": 3, "the rest": 15}, "shares_of_the_highest_filled_state_percent": {"U 5f": 82, "Se 4p": 16, "the rest": 2}, "shares_of_the_lowest_empty_state_percent": {"Y 4d": 58, "U 6d": 20, "Se 4p": 7, "the rest": 16}, "other_spins_edge_below_the_valence_band_top_eV": 2.07, "other_spins_edge_above_the_conduction_band_bottom_eV": 0.13, "top_and_bottom_have_opposite_spins": false}, "ground_state": {"method": "r²SCAN+rVV10", "program": "our DFT code", "energy_above_hull_meV_per_atom": 6, "magnetic_order": "ferromagnetic", "kind_of_order_is_decided_in_this_method": false}, "notes_on_the_results": {"notes": ["Part of Y 4d lies far down, among the s bands, which pull its lower mark down to −12.0 eV, and can pull its centre too, which comes out at −4.43 eV, so neither is given as a value.", "Part of U 6d lies far down, among the s bands, which pull its lower mark down to −13.6 eV, and can pull its centre too, which comes out at −5.10 eV, so neither is given as a value.", "The highest energy at which K 3p holds most of the states is −14.90 eV, and the next band begins 0.75 eV above that.", "The remaining notes are on the crystal's structure and ground state.", "The magnetic order is undecided, since the lowest states are too close to rank with confidence. The spins lie 8.4 Å or more apart and hardly couple, so they would be paramagnetic at all but the lowest temperatures.", "The gap depends on the order: in r²SCAN+rVV10 and on the same k-points, another state, with opposed spins and no net moment, has a gap that is 0.07 eV wider."]}, "run_times": {"this_property": ["Our DFT code, r²SCAN+rVV10 single point with density of states (16 atoms, 5×5×5 k-mesh, 8×8×8 k-mesh for the density of states, spin-polarised): 2.1 min on 16 vCPUs (Intel Xeon)."]}}